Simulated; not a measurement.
{"formula": "AgMnBr3", "space_group": "C2/m", "property": "effective masses", "method": {"name": "r²SCAN+U+rVV10 without spin–orbit coupling or phonons, as the bare bands' conductivity masses, averaged over each edge's carriers at 300 K", "program": "The DFT code and BoltzTraP2 26.3.1", "known_error": "We have no test on magnets, whose masses depend strongly on the functional and the U."}, "notes": ["A carrier's mass is the harmonic mean over directions.", "The distance to the next band is the least at one k-point, among the states within 0.1 eV of the edge.", "The moments are held in their order, which a real crystal may have lost at 300 K. Another order, even of nearly the same energy, can halve or double a heavy mass.", "Values are capped at 50 mₑ. A heavier mass is only rough, and the interpolation's noise can make it far too light.", "These masses can depend strongly on the U, and with the same U two codes differed by a quarter in one of our tests. Real carriers in such a crystal may hop as small polarons, which are left out.", "The remaining notes are on the crystal's structure and ground state.", "In our tests on five chlorides and bromides, the gap in r²SCAN with a U was up to 1.5 eV too narrow.", "r²SCAN+U+rVV10 can choose the wrong magnetic order, or give one to a crystal that really has none."], "caution": "The crystal's structure or ground state is in some doubt; see the notes after the results.", "structure": {"cell": {"a": 6.996, "b": 12.157, "c": 6.693, "beta": 111.26}, "sites": [["Ag", "4i", 0.0817, 0, 0.2386], ["Mn", "4g", 0, 0.3312, 0], ["Br", "4i", 0.2888, 0, 0.7456], ["Br", "8j", 0.2286, 0.3138, 0.7537]], "relaxed_in": "r²SCAN+U+rVV10 (U = 1.7 eV on Mn)", "starting_structure": "a calculated one from the Alexandria database"}, "values": {"electron_mass_mₑ": 0.35, "electron_masses_by_direction_mₑ": {"at 2° from a": 0.31, "along b": 0.32, "at 2° from the normal to the ab plane": 0.45}, "electron_density_of_states_mass_mₑ": 0.34, "effective_density_of_conduction_states_at_300_K_per_cm3": 5e+18, "distance_to_the_next_conduction_band_of_its_spin_eV": 0.53, "hole_mass_mₑ": 1.7, "hole_masses_by_direction_mₑ": {"along a": 0.9, "along b": 1.6, "normal to the ab plane": "over 50"}, "hole_density_of_states_mass_mₑ": 2.5, "effective_density_of_valence_states_at_300_K_per_cm3": 9.9e+19, "distance_to_the_next_valence_band_of_its_spin_eV": 0.02}, "ground_state": {"method": "r²SCAN+U+rVV10", "program": "dft", "energy_above_hull_meV_per_atom": 25, "magnetic_order": "antiferromagnetic"}, "notes_on_the_results": {"notes": ["Holes: 0.90 mₑ along a, 1.63 along b and 180 normal to the ab plane, with a harmonic mean of 1.73. Their density-of-states mass, with all bands and valleys, is 2.49 mₑ. At the edge's own wavevector, the next band of its spin lies 0.06 eV lower. Among the states within 0.1 eV of the edge, that vertical distance falls to about 0.02 eV.", "The magnetic cell is twice as large as the crystal's primitive cell. That folds the bands, so the next band can be the same one, brought from another wavevector.", "The remaining notes are on the crystal's structure and ground state.", "The crystal's strongest bonds, judged by their lengths, formed layers before its relaxation, and now form a three-dimensional network."]}, "run_times": {"this_property": ["r²SCAN+U+rVV10 single point with band energies, 6 runs (20 atoms, 81 k-points, spin-polarised): from 43 s (bands at 34 k-points) to 1.9 min (bands at 320 k-points) on 16 vCPUs, summing to 7.2 min.", "BoltzTraP2, band interpolation and Boltzmann transport (20 atoms, 12 bands, 526 irreducible k-points): 22 s on 4 vCPUs (AMD EPYC).", "Together these used 1.9 vCPU-hours."]}}